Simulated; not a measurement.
{"film": "amorphous In–Zn oxide (In:Zn = 1:3)", "defect": "one added H", "method": "Plane-wave PAW DFT in VASP 6.6.1, with the potentials In_d, Ga_d_GW, Zn, O and H, at 450 eV, in a periodic amorphous cell of about 72 metal atoms, made self-consistent at the one k-point (¼, ¼, ¼). Each run begins with a rough one in PBEsol, which in a charged cell gives a BRMIX warning, as it starts from neutral atoms. Every run is a single point at a structure that r²SCAN relaxed in our DFT code, in a cell that a learned potential had quenched. A defect's structure is a minimum from a search about one site. It needn't be the lowest there, nor its charge the stable one. The cell has one defect for about 100 O, and a uniform background cancels any charge. Its O are matched to the perfect film's by the least movement, which also names any vacant site, and a distance from the defect is from the nearest of that site and its H. r²SCAN and LAK are meta-GGAs, and HSE06 is a screened hybrid. A quadrupole coupling, as NMR sees it, is C_Q = eQV_zz/h, where V_zz is the largest principal value in size of the electric field gradient at the nucleus, with the atoms at rest and no spin. η is that tensor's asymmetry, from 0 to 1, and near 1 the sign of C_Q means little. Q is 2.85783 for ²H, −25.58 for ¹⁷O, 772 for ¹¹⁵In, 107 for ⁷¹Ga and 122 for ⁶⁷Zn, in mb (Pyykkö, Mol. Phys. 116, 1328, 2018), the last good to 8%. The cores are frozen, so their polarisation is left out. The atoms described are any H, any hydroxyl's O, the nearest metal to any H on metal and, where electrons are trapped, the nearby metal or pair of metals whose spheres gain most s electrons in r²SCAN. Beside an H, those must also match the metals that hold the electrons in our DFT code. If that leaves no O or no metal, the most changed one is added, which is that within 4 Å whose 1s level the defect moves most, up or down. In, Ga and Zn count as bonded to O within 2.65, 2.35 and 2.5 Å, and to H within 2.45, 2.2 and 2.25, and H to O within 1.3.", "film's_making": "The film is modelled by 7 cubic, periodic and stoichiometric cells of 153 atoms, with no surface and no hydrogen of their own. A learned potential cooled each from a melt, at 30 K/ps from 1,900 to 700 K, at no pressure. Most compositions were cooled more slowly, but those like this one then tend to crystallise. 3 more of this film's cells were dropped for beginning to crystallise. r²SCAN relaxed the cells to zero pressure, though a cube keeps a shear stress of about 1 GPa, and aged them: it put a vacancy (neutral, and +2) or a proton at each O, or a hydride beside each metal atom, relaxed, undid that and relaxed again, and kept any form that was over 0.04 eV lower with no O–O or metal–metal bond. A wider search can still find lower ones. A sputtered or ALD film isn't made so, and its structure may differ.", "known_errors": "Against PySCF's r²SCAN with all electrons in 11 small molecules, the gradients at In, Ga and Zn were on average 10 to 12% too small with the usual potentials, and 2 to 4% with semicore ones, which free the next s and p shells. With either they were about 4% too small at O, and 3% too large at H. In four cells of amorphous InGaZnO₄, semicore potentials raised In's by 10%, Ga's by 9% and Zn's by 4%. No value here is corrected for that. In five defects' cells with the usual potentials, a cutoff of 600 eV or four k-points moved an element's in r²SCAN by under 1% on average. No larger cell was tried, and no second code has repeated a film.", "lab_check": "Against seven measured couplings of Zn, Ga and O in crystalline oxides and hydroxides, r²SCAN's median miss was 20%, which misses our bar of 15%, LAK's 20% and HSE06's 18%. r²SCAN's were 20 to 26% too small at three Ga, 43% at the one Zn, and up to 17% too large at three O. With semicore potentials, which we tried afterwards, its median miss was 18%. We found none at In or H, or in a film.", "series": "Quadrupole couplings: added H atoms in amorphous In–Zn oxide (In:Zn = 1:3)", "cell": {"name": "cell 7, site 93", "atoms_with_no_defect": "In18 Zn54 O81", "side_Å": 12.42, "film's_density_g/cm³": 6.03}, "charge": "+1", "hydrogen_is": "a hydroxyl", "atoms_within_4_Å_of_the_defect_or_described_below,_by_their_numbers_in_this_cell,_xyz_in_Å": "H 153: 0.00 0.00 0.00; O 109: -0.03 -0.55 0.84; O 93: -0.46 0.77 -1.38; Zn 20: -2.07 -0.45 0.72; Zn 38: 0.20 0.88 2.33; In 12: 1.54 0.45 -2.14; O 135: 2.24 1.47 -0.50; In 9: 1.13 -2.49 0.34; O 124: 1.55 -1.63 -1.58; Zn 67: -1.66 -0.60 -2.16; Zn 19: 0.89 2.73 0.04; Zn 25: 2.88 0.47 1.01; O 132: -0.29 2.64 1.63; O 92: -2.44 -1.80 -0.74; O 144: -2.83 1.31 0.20; O 113: 2.04 0.46 2.78; In 17: -1.78 2.38 -1.81; O 91: 2.91 -1.56 1.23; O 119: -2.45 -0.70 2.59; Zn 58: -2.24 2.64 1.53; O 107: -0.38 -3.41 1.75; O 128: -0.91 -2.20 -3.06", "about_this_form": ["A wider search in r²SCAN has since found a lower form at this site and charge."], "nuclei": [{"nucleus": "²H of atom 153", "is": "a hydroxyl's H", "neighbours_(and_how_many_O_each_metal_has)": "nearest O at 1.005 and 1.64 Å; its O has Zn at 2.04 Å (4 O), Zn at 2.07 Å (4 O), In at 2.31 Å (6 O)", "C_Q_MHz": {"r²SCAN": 0.184, "LAK": 0.181, "HSE06": 0.185}, "η": {"r²SCAN": 0.04, "LAK": 0.04, "HSE06": 0.04}}, {"nucleus": "¹⁷O of atom 109", "is": "a hydroxyl's O", "neighbours_(and_how_many_O_each_metal_has)": "Zn at 2.04 Å (4 O), Zn at 2.07 Å (4 O), In at 2.31 Å (6 O); H at 1.005 Å", "from_the_defect_Å": 1.01, "in_the_perfect_film": "Zn at 1.97 Å (5 O), Zn at 2.01 Å (4 O), Zn at 2.07 Å (4 O), In at 2.17 Å (6 O)", "moved_from_there_Å": 0.45, "in_the_perfect_film_in_r²SCAN": {"C_Q_MHz": -3.79, "η": 0.53}, "C_Q_MHz": {"r²SCAN": -3.41, "LAK": -3.79, "HSE06": -3.44}, "η": {"r²SCAN": 0.92, "LAK": 0.8, "HSE06": 0.95}}, {"nucleus": "⁶⁷Zn of atom 20", "is": "the most changed metal within 4 Å", "neighbours": "O at 1.93, 1.98, 2.02 and 2.04 Å; nearest metal Zn at 2.91 Å", "from_the_defect_Å": 2.23, "in_the_perfect_film": "O at 1.97, 2.00, 2.12, 2.15 and 2.29 Å; nearest metal Zn at 2.79 Å", "moved_from_there_Å": 0.47, "in_the_perfect_film_in_r²SCAN": {"C_Q_MHz": -20.9, "η": 0.57}, "C_Q_MHz": {"r²SCAN": 16.3, "LAK": 16.7, "HSE06": 16.5}, "η": {"r²SCAN": 0.4, "LAK": 0.41, "HSE06": 0.43}}], "other_atoms_within_4_Å": {"columns": "the atom (and its neighbours), its distance from the defect in Å, C_Q in MHz in the perfect film in r²SCAN, the same here in r²SCAN, LAK and HSE06, and η here in r²SCAN", "rows": ["O 93 (In2Zn, was In2Zn2) 1.64 2.65 2.92 2.75 3.06 0.61", "Zn 38 (4 O) 2.50 -12.1 19.4 19.8 19.7 0.37", "In 12 (5 O) 2.68 -198 -228 -224 -242 0.57", "O 135 (InZn2) 2.72 3.58 3.54 3.34 3.65 0.46", "In 9 (6 O) 2.75 86 113 112 120 0.85", "O 124 (In3Zn) 2.75 2.46 2.11 2.02 2.20 0.83", "Zn 67 (4 O) 2.79 -17.3 -16.1 -16.4 -16.8 0.84", "Zn 19 (4 O) 2.87 -19.0 -18.1 -18.3 -18.7 0.66", "Zn 25 (4 O) 3.09 -18.4 -18.6 -18.9 -19.5 0.89", "O 132 (Zn4) 3.11 1.91 2.00 1.88 2.08 0.45", "O 92 (InZn3) 3.12 3.34 3.71 3.32 3.94 0.67", "O 144 (In2Zn2) 3.12 1.65 1.56 1.46 1.66 0.63", "O 113 (Zn4) 3.48 1.61 1.28 1.27 1.26 0.57", "In 17 (6 O) 3.49 -203 -200 -200 -211 0.99", "O 91 (In2Zn2) 3.52 -3.41 -3.94 -3.75 -4.23 0.53", "O 119 (InZn3) 3.63 3.57 3.59 3.41 3.75 0.12", "Zn 58 (4 O) 3.78 17.0 15.3 15.7 15.7 0.32", "O 107 (In2Zn2) 3.85 1.75 -2.11 -2.01 -2.22 0.82", "O 128 (In2Zn2) 3.87 3.90 3.54 3.37 3.71 0.59"]}, "run_times": ["r²SCAN ground state, with core levels and field gradients, in VASP, 2 runs (153 to 154 atoms): 355 to 482 s each on 16 vCPUs (Intel Xeon).", "LAK ground state, with core levels and field gradients, in VASP (154 atoms): 797 s on 16 vCPUs (AMD EPYC).", "HSE06 ground state, with core levels and field gradients, in VASP (154 atoms): 2,315 s on 16 vCPUs (AMD EPYC)."]}